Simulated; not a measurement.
{"formula": "LaPd2ZnAl", "space_group": "I-4m2", "property": "Bader charges", "method": {"name": "r²SCAN, with Bader's analysis of the density", "program": "our DFT code", "known_error": "In our tests on over 100 crystals, our DFT code's and VASP's mean charges of an element differed by 0.01 e in the median, and by about 0.3 e at most, in perchlorates, where our DFT code's match a calculation with all the electrons."}, "notes": ["A Bader charge is not an oxidation state: in a salt it's usually smaller, and in an alloy it also counts how the atoms share the space.", "Our own script averages the atoms' charges, and gives any maximum of the density on a bond between two like atoms of a non-metal or metalloid to those atoms.", "Electrons between the atoms, as in an electride, count as an atom's unless the density has a maximum there."], "structure": {"cell": {"a": 4.149, "c": 11.405}, "sites": [["La", "2a", 0, 0, 0], ["Pd", "4e", 0, 0, 0.3794], ["Zn", "2c", 0, 0.5, 0.25], ["Al", "2d", 0, 0.5, 0.75]], "relaxed_in": "r²SCAN", "starting_structure": "a calculated one from the Alexandria database"}, "values": {"mean_charges_e": {"La": 1.59, "Pd": -1.59, "Zn": 0.13, "Al": 1.46}, "mean_basin_volumes_Å3": {"La": 22.1, "Pd": 25.5, "Zn": 15.1, "Al": 10.0}}, "ground_state": {"method": "r²SCAN", "program": "our DFT code", "energy_above_hull_meV_per_atom": 48, "magnetic_order": "none"}, "run_times": {"this_property": ["Our DFT code, r²SCAN single point with Bader charges (5 atoms, 864 k-points): 36 s on 4 vCPUs (Intel Xeon)."]}}